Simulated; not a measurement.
{"formula": "Ta2NbS6", "space_group": "C2/m", "property": "optical response and colour of a metal", "method": {"name": "r²SCAN+rVV10", "program": "dft", "known_error": "In our tests on 21 metals, its reflectance near 633 nm missed the measured one by 4 percentage points in the median, but by 19 to 28 in copper, TiN and AuAl₂, and in an earlier test by 38 in VN."}, "notes": ["The spectrum is that of independent particles, without local fields or spin–orbit coupling. The free electrons' damping isn't calculated, but taken as 0.1 eV. The transitions between bands are smeared by 0.1 eV, and their lifetimes, which would smooth peaks and dips, are left out.", "A reflectance is a flat surface's at normal incidence, and the colour is that of its mirror reflection in daylight. They and ε are means over polarisations. The film is free-standing and has that mean ε, and the sunlight is AM1.5G. The sphere is far smaller than the wavelength, and a value for a range is a mean over photon energy. The dip is the lowest clear local minimum from 390 to 750 nm, and its place is only rough.", "Local fields would change ε most for light polarised perpendicular to its layers.", "The lowest plasmon is taken as the first energy at which ε₁ rises through zero with an ε₂ under 2, or under 5 if that zero is sharp. The strongest peak of energy loss can lie far higher. Over 8 eV ε₁ often grazes zero, so the plasmon can be many eV wide, and another zero could have counted. Its energy hasn't been tested against measurement."], "values": {"unscreened_plasma_energy_of_free_electrons_eV": 2.91, "least_unscreened_plasma_energy_over_polarisations_eV": 1.07, "polarisation_of_plasmon_and_onset": "in the direction in which the crystal conducts best", "lowest_plasmon_eV": 21.41, "interband_onset_eV": null, "reflectance_percent": {"450 nm": 25, "550 nm": 47, "633 nm": 46, "650 nm": 47}, "permittivity_at_633_nm": {"ε1": -2.2, "ε2": 12}, "dip_in_reflectance": {"wavelength_nm": 400, "reflectance_percent": 17}, "interband_ε2": {"0.5 eV": 5.9, "0.75 eV": 2.0, "1 eV": 3.7, "1.25 eV": 15, "1.5 eV": 25, "2 eV": 11, "3 eV": 2.8, "5 eV": 7.6}, "plasmonic_quality_−ε1/ε2_at_633_nm": 0.19, "colour_CIELAB": {"L*": 73, "a*": -7, "b*": 22, "C*": 23}, "sunlight_absorbed_by_an_opaque_piece_percent": 57, "daylight_through_a_10_nm_film_percent": 51, "width_of_hyperbolic_range_eV": 0.5, "absorption_of_a_small_sphere_in_water_um2_per_um3": {"400 to 700 nm": 24, "700 to 1350 nm": 4.7}, "mean_interband_ε2_from_800_to_2500_nm": 9.9}, "structure": {"cell": {"a": 15.726, "b": 3.374, "c": 7.167, "beta": 108.56}, "sites": [["Ta", "4i", 0.344, 0, 0.6858], ["Nb", "2a", 0, 0, 0], ["S", "4i", 0.1675, 0, 0.0775], ["S", "4i", 0.1719, 0, 0.5752], ["S", "4i", 0.5023, 0, 0.7453]], "relaxed_in": "r²SCAN+rVV10", "starting_structure": "a calculated one from the Alexandria database"}, "ground_state": {"method": "r²SCAN+rVV10", "program": "dft", "energy_above_hull_meV_per_atom": 20, "magnetic_order": "none"}, "notes_on_the_results": {"notes": ["The free electrons' plasma energy is 2.91 eV (4.4 along b, 2.3 at 53° from a and 1.1 at 34° from c). The plasmon is given for light polarised in the direction in which the crystal conducts best. That polarisation's ε₁ first rises through zero at 1.00 eV, but with an ε₂ of 6.4 that is too damped to count as a plasmon. The lowest zero that is sharp, or has little loss, is the plasmon at 21.41 eV.", "Up to 8 eV, the mean ε₂ of the transitions between bands has local peaks of 25 at 1.5 eV and 11 at 5.8 eV. For light polarised in the direction in which the crystal conducts best, the ε₂ of the transitions between bands is already over 1 at 0.3 eV, the lowest energy that is looked at, so no onset is given. A clear window, in which it stays under 1 just above the plasmon, is looked for only where the plasmon lies under 5 eV.", "At 633 nm, by axis, ε is −8.8 + 22i at 51° from a, −4.0 + 9.3i along b and 6.3 + 3.7i at 33° from c. Depending on the polarisation, the reflectance runs from 23 to 64%, a contrast of 41 points.", "Between 0.5 and 5 eV, a small sphere of it in water absorbs with its most prominent peak at 2.60 eV, where its cross-section for each volume is 44 μm² per μm³ and ε is −2.4 + 3.6i for the polarisation that absorbs most. The sphere's plasmon needs ε₁ near −3.5 and a small ε₂.", "From 0.43 eV to 0.93 eV the crystal is hyperbolic: ε₁ is negative for one polarisation and positive for another, and in both larger in size than ε₂. The loss matters least at 0.76 eV, where ε is −24 + 6.4i along b and 7.6 + 0.49i at 32° from c. Its lower end is set by the positive ε₁, and just beyond it ε is 1.8 + 2.3i at 35° from c. Its upper end is set by the negative ε₁, and just beyond it ε is −4.9 + 5.1i along b. The next widest such range is from 2.18 to 2.48 eV."]}, "run_times": {"this_property": ["r²SCAN+rVV10 single point with independent-particle optics (9 atoms, 405 k-points, 106 bands, k·p interpolation between the k-points): 31 s on 16 vCPUs (AMD EPYC)."]}}